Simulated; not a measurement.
{"formula": "Ti5Ge3", "space_group": "P6_3/mcm", "property": "relaxed structure and ground state", "method": {"name": "r²SCAN", "program": "dft", "in_general": "The crystal is relaxed with density functional theory in a plane-wave PAW code, using r²SCAN, a meta-GGA functional, with spin. DFT starts from a learned potential's guess (PET-MAD or PET-OMat) where that lies near the starting structure, and from the starting structure too where the guess goes far. A few collinear magnetic orders are tried wherever a moment survives, and the relaxation keeps the starting symmetry unless such an order lowers it. All this is at 0 K, for perfectly ordered crystals, without zero-point energy, spin–orbit coupling, a Hubbard U or long-range dispersion forces."}, "values": {"volume_Å3_per_atom": 16.02, "density_g_per_cm3": 5.92, "formation_energy_eV_per_atom": -0.75, "cohesive_energy_eV_per_atom": 5.13, "band_gap_eV": 0.0, "magnetic_order": "none"}, "structure": {"cell": {"a": 7.55, "c": 5.194}, "sites": [["Ti", "4d", "1/3", "2/3", 0], ["Ti", "6g", 0.251, 0, 0.25], ["Ge", "6g", 0.6109, 0, 0.25]], "relaxed_in": "r²SCAN", "starting_structure": "a measured one from the Crystallography Open Database", "before_relaxation": {"space_group": "P6_3/mcm", "cell": {"a": 7.537, "c": 5.223}, "sites": [["Ti", "4d", "1/3", "2/3", 0], ["Ti", "6g", 0.23, 0, 0.25], ["Ge", "6g", 0.6, 0, 0.25]]}}, "measured": ["Measured at an unlisted temperature: a = 7.537 Å and c = 5.223 Å (Journal of Metals 3, 772, 1951; COD 1539020). The relaxed volume is 0.2% smaller. In the measured cell, the relaxed fractional coordinates put every atom within 0.16 Å of its measured place."], "notes_on_the_results": {"notes": ["Relaxed Ti₅Ge₃: space group P6_3/mcm, 16 atoms in the primitive cell, 16.02 Å³ per atom, 5.92 g/cm³", "Neighbours: Ti1 has 8 Ti (2 at 2.60 and 6 at 3.16 Å) and 6 Ge at 2.67 Å. Ti2 has 5 Ge (2 at 2.58, 1 at 2.72 and 2 at 2.80 Å) and 10 Ti (4 at 3.16, 4 at 3.22 and 2 at 3.28 Å). Ge has 9 Ti at 2.58 to 2.80 Å and 2 Ge at 3.09 Å.", "Formation energy: −0.750 eV per atom, from ω-Ti (space group P6/mmm, lower in r²SCAN than its usual form) and Ge (space group Fd-3m).", "Magnetism: no moments. No lower state came from starting with parallel or opposed spins.", "Band gap (r²SCAN): none, so it is a metal. The density of states at the Fermi level, averaged over about 0.1 eV, is 0.55 per eV per atom."]}, "run_times": {"this_calculation": ["r²SCAN single point, 10 runs (16 atoms): from 8 s (175 k-points, light settings) to 38 s (175 k-points, spin-polarised, light settings) on 4 vCPUs (AMD EPYC), summing to 3.4 min.", "r²SCAN single point, 3 runs (spin-polarised, light settings): from 9 s (16 atoms, 175 k-points) to 50 s (32 atoms, 100 k-points) on 16 vCPUs (AMD EPYC), summing to 96 s.", "r²SCAN relaxation (16 atoms, 175 k-points, 5 steps): 8 s on 16 vCPUs (AMD EPYC).", "r²SCAN single point with band energies (16 atoms, 216 k-points, bands at 104 k-points): 13 s on 16 vCPUs (AMD EPYC).", "Together these used 45 vCPU-minutes."]}}